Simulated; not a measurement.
{"formula": "HfS2", "space_group": "P-3m1", "property": "a dopant's or impurity's charge states, levels and formation energy", "of": {"defect": "La on Hf's site"}, "series": ["Guests on Hf's site in HfS2 (P-3m1)", "La on Hf's site in different crystals"], "results": {"r²SCAN+rVV10": {"method": {"name": "r²SCAN+rVV10 supercell at one k-point, searched from several starting structures in PBEsol, corrected for its size, and set against HSE06's band edges, with the energies of the states that are stable or nearly so from a larger supercell of 108 atoms at four k-points", "program": "VASP 6.6.1 for the supercells and the alignment of the band edges, and our DFT code for the host's permittivities, gap in HSE06 and competing phases, with our own scripts for the search, the relaxations and the size correction", "known_error": "As it's run here, 23 levels of single acceptors were 0.20 eV from measured ones on average, or 48% of their mean depth, and mostly too deep. It gave no value for 1 more, which may be the harder ones. The tests of the method as it's run here weren't blind: the calculation, and our rules for which values count, were refined after results on those cases had been seen, though nothing was fitted to them. With earlier builds and no larger supercell, a blind test missed our pass mark on 15 acceptors, whose depths were 0.20 eV from measured ones on average (75% of the mean depth), and mostly too large. Formation energies were checked only for 8 interstitial 3d metals in Si, and were 0.43 eV (16%) from measured ones on average, and mostly too low.", "formation_energies": "They are VASP's, all lowered by 0.05 eV, which is our DFT code's difference from it on single points at a charge of −1, each with its own elements. That is because VASP's PAW files here are lighter."}, "values": {"host_band_gap_in_HSE06_eV": 1.85, "stable_charges": [3, -1], "further_charges_may_be_stable": true, "transition_levels": [{"charges": "+3/-1", "above_valence_band_eV": 0.18, "below_conduction_band_eV": 1.67}], "formation_energy_with_fermi_level_at_valence_band_top_eV": {"+3": 0.74, "+2": 1.36, "+1": 1.51, "-1": 1.48}, "formation_energy_with_fermi_level_in_mid_gap_eV": 0.55, "growth_for_these_energies": {"chemical_potentials_from_elements_at_0_K_eV": {"La": 0.0, "Hf": 0.0}}}, "bader_charges": {"method": "Bader's partition of r²SCAN+rVV10's density in our DFT code, on VASP's structures and spins, in units of e. They are usually much smaller than formal charges.", "by_the_cell's_charge": {"+3": {"guest": 1.97, "atom_that_it_replaces": 2.25, "nearest_neighbours": [{"element": "S", "count": 7, "mean_charge": -0.92, "in_the_perfect_crystal": -1.12}]}, "−1": {"guest": 1.82, "atom_that_it_replaces": 2.25, "nearest_neighbours": [{"element": "S", "count": 6, "mean_charge": -1.13, "in_the_perfect_crystal": -1.12}]}}}, "second_code": {"method": "Our DFT code repeated the stable states in r²SCAN+rVV10 as single points on VASP's structures and spins, with its own PAW files and its own energies of the elements. It then searched each for a lower electronic state, with the spin free and the atoms held. The structures, the band edges, any change in a larger supercell and any hydrogen-like estimate are taken from the first calculation, so those aren't checked.", "formation_energy_from_the_elements_in_mid_gap": {"VASP_eV": 0.6, "dft_eV": 0.55, "difference_as_percent": -8.8}, "search_by_charge": {"+3": "It found no state more than 0.05 eV lower.", "−1": "It found no state more than 0.05 eV lower."}}}, "HSE06": {"method": {"name": "HSE06 supercell at one k-point, with the atoms relaxed from where r²SCAN+rVV10 left them after a search in PBEsol, and corrected for its size, with r²SCAN+rVV10's changes of energy in a larger supercell of 108 atoms at four k-points", "program": "Our DFT code, after the semilocal runs in VASP 6.6.1, with our own scripts for the search, the relaxations and the size correction", "known_error": "As it's run here, 22 levels of single acceptors were 0.12 eV from measured ones on average, or 29% of their mean depth. It gave no value for 2 more, which may be the harder ones. The tests of the method as it's run here weren't blind: the calculation, and our rules for which values count, were refined after results on those cases had been seen, though nothing was fitted to them."}, "values": {"host_band_gap_eV": 1.86, "stable_charges": null, "transition_levels": [{"charges": "+3/-1", "above_valence_band_eV": null, "below_conduction_band_eV": null}]}}, "DD-RSH-CAM": {"method": {"name": "DD-RSH-CAM supercell at one k-point, with the atoms relaxed from where r²SCAN+rVV10 left them after a search in PBEsol, and corrected for its size, with r²SCAN+rVV10's changes of energy in a larger supercell of 108 atoms at four k-points", "program": "Our DFT code, after the semilocal runs in VASP 6.6.1, with our own scripts for the search, the relaxations and the size correction", "known_error": "As it's run here, 20 levels of single acceptors were 0.53 eV from measured ones on average, or 122% of their mean depth, and mostly too deep. We count that as a miss. It gave no value for 4 more, which may be the harder ones. The tests of the method as it's run here weren't blind: the calculation, and our rules for which values count, were refined after results on those cases had been seen, though nothing was fitted to them."}, "values": {"host_band_gap_eV": 2.07, "stable_charges": null, "transition_levels": [{"charges": "+3/-1", "above_valence_band_eV": null, "below_conduction_band_eV": null}]}}}, "agreement": "This defect has settled charges or levels only in r²SCAN+rVV10, so no other functional confirms them.", "formation_energy_from_the_elements_in_mid_gap": {"about": "The guest comes from its element at 0 K, and any atom that it replaces returns to its own, so no compound limits their chemical potentials. The Fermi level is in the middle of HSE06's gap, and each method has its own lowest charge there. The elements have r²SCAN's structures and magnetic orders in each method, but for weak moments and moves worth under 0.05 eV, and any change that r²SCAN found in a larger supercell is added in each. Unless it's noted otherwise, the r²SCAN and rev-vdW-DF2 values are VASP's, shifted by our DFT code's difference from it on single points in r²SCAN. The HSE06 value comes from the same code and supercells as its levels, with no dispersion forces. The rev-vdW-DF2 value comes from single points in VASP on r²SCAN's structures and spins, at each charge within 0.5 eV of the lowest in r²SCAN. HSE06's and rev-vdW-DF2's formation energies haven't been checked against measurements.", "r²SCAN+rVV10": {"program": "VASP, shifted towards our DFT code", "charge": -1, "energy_eV": 0.55}, "HSE06": {"no_value": "It isn't settled in this method."}, "rev-vdW-DF2": {"program": "VASP, shifted towards our DFT code", "charge": -1, "energy_eV": 0.37}, "agreement": {"on_the_sign": "they agree", "spread_eV": 0.18, "spread_as_percent_of_the_mean_size": 39}}, "explaining_quantities": {"about": "These are for the first supercell, and the charges that came out stable, except those whose energy is only an estimate. Each functional relaxes from the last one's structure, and stops once it's predicted to gain under 8 meV more (16 in r²SCAN, after its first step), so distances may be a few hundredths of an Å off its own minimum, or still the last one's. One k-point can split bonds that should be equal, by as much as 6% for a soft centre in a narrow gap, and so a splitting of that size doesn't show a real distortion. A guest's move off its site may be false too. Orbitals are Kohn–Sham ones at the supercell's one k-point, which misses the band edges, and count from that functional's own valence-band top with no correction for the cell's charge, so they aren't transition levels. The nearest atoms needn't all be bonded.", "host_band_edges_on_r²SCAN+rVV10's_structure_with_the_mean_potentials_aligned": {"r²SCAN+rVV10": {"valence_band_top_eV": 0.0, "conduction_band_bottom_eV": 1.35}, "HSE06": {"valence_band_top_eV": -0.3, "conduction_band_bottom_eV": 1.55}}, "host_static_permittivity_in_r²SCAN_principal_values": [5.4, 35.5, 35.5], "r²SCAN+rVV10": {"moments_and_shares": "within VASP's atomic spheres", "nearest_atoms_of_the_replaced_atom_Å": {"S": [2.54, 2.54, 2.54, 2.54, 2.54, 2.54]}, "by_charge": {"+3": {"nearest_atoms_Å": {"S": [2.7, 2.7, 2.83, 2.85, 2.88, 2.92, 3.08]}, "guest_off_its_site_Å": 2.55, "largest_move_of_a_host_atom_Å": 1.99, "the_cell's_moment_μB": 0, "highest_filled_orbital": {"eV": -0.34, "percent_on_the_guest": 1}, "lowest_empty_orbital": {"eV": 1.5, "percent_on_the_guest": 2}}, "-1": {"nearest_atoms_Å": {"S": [2.7, 2.7, 2.71, 2.9, 2.9, 2.91]}, "guest_off_its_site_Å": 0.62, "largest_move_of_a_host_atom_Å": 0.47, "the_cell's_moment_μB": 0, "highest_filled_orbital": {"eV": 0.1, "percent_on_the_guest": 4}, "lowest_empty_orbital": {"eV": 1.46, "percent_on_the_guest": 0}}}}, "HSE06": {"moments_and_shares": "Hirshfeld's and Voronoi's, in our DFT code", "nearest_atoms_of_the_replaced_atom_Å": {"S": [2.54, 2.54, 2.54, 2.54, 2.54, 2.54]}, "by_charge": {"+3": {"is_settled": false, "nearest_atoms_Å": {"S": [2.7, 2.7, 2.82, 2.85, 2.87, 2.91, 3.07]}, "guest_off_its_site_Å": 2.56, "largest_move_of_a_host_atom_Å": 2.01, "the_cell's_moment_μB": 0, "highest_filled_orbital": {"eV": -0.35, "percent_on_the_guest": 1}, "lowest_empty_orbital": {"eV": 2.05, "percent_on_the_guest": 1}}, "-1": {"is_settled": false, "nearest_atoms_Å": {"S": [2.7, 2.71, 2.71, 2.89, 2.89, 2.9]}, "guest_off_its_site_Å": 0.61, "largest_move_of_a_host_atom_Å": 0.47, "the_cell's_moment_μB": 0, "highest_filled_orbital": {"eV": 0.09, "percent_on_the_guest": 3}, "lowest_empty_orbital": {"eV": 1.98, "percent_on_the_guest": 0}}}}, "DD-RSH-CAM": {"moments_and_shares": "Hirshfeld's and Voronoi's, in our DFT code", "nearest_atoms_of_the_replaced_atom_Å": {"S": [2.54, 2.54, 2.54, 2.54, 2.54, 2.54]}, "by_charge": {"+3": {"is_settled": false, "nearest_atoms_Å": {"S": [2.7, 2.71, 2.82, 2.85, 2.87, 2.91, 3.06]}, "guest_off_its_site_Å": 2.55, "largest_move_of_a_host_atom_Å": 2.02, "the_cell's_moment_μB": 0, "highest_filled_orbital": {"eV": -0.35, "percent_on_the_guest": 1}, "lowest_empty_orbital": {"eV": 2.25, "percent_on_the_guest": 1}}, "-1": {"is_settled": false, "nearest_atoms_Å": {"S": [2.69, 2.7, 2.7, 2.88, 2.88, 2.89]}, "guest_off_its_site_Å": 0.62, "largest_move_of_a_host_atom_Å": 0.46, "the_cell's_moment_μB": 0, "highest_filled_orbital": {"eV": 0.08, "percent_on_the_guest": 3}, "lowest_empty_orbital": {"eV": 2.19, "percent_on_the_guest": 0}}}}}, "structure": {"host": {"relaxed_in": "r²SCAN+rVV10", "relaxed_by": "our DFT code", "cell": {"a": 3.63, "c": 5.88}, "sites": [["Hf", "1a", 0, 0, 0], ["S", "2d", "1/3", "2/3", 0.2446]], "starting_structure": "a calculated one from the Materials Project"}, "defect_in_r²SCAN+rVV10": {"supercell_vectors_Å": [[10.891, 0.0, 0.0], [5.446, 9.432, 0.0], [0.0, 0.0, 11.76]], "the_16_nearest_atoms_from_the_guest_by_charge_Å": {"+3": [["S", 0.15, -2.45, 1.12], ["S", -2.0, 1.44, 1.12], ["S", -1.74, -0.94, -2.03], ["S", 2.2, 1.27, 1.3], ["S", 1.83, -0.93, -2.02], ["S", 0.05, 2.13, -2.0], ["S", 0.84, 0.73, 2.88], ["Hf", 0.06, 0.11, -3.69], ["S", -3.43, -1.97, 1.26], ["Hf", -3.35, 0.11, 2.72], ["Hf", -1.62, -2.9, 2.81], ["S", -1.54, -0.82, 4.03], ["S", 0.23, 4.18, 1.38], ["Hf", 1.95, -2.97, 2.68], ["S", 3.82, -1.92, 1.28], ["S", 0.04, -4.07, -1.91]], "-1": [["S", 2.19, 1.25, -0.95], ["S", -2.2, 1.25, -0.95], ["S", -0.01, -2.54, -0.95], ["S", 0.0, 2.1, 1.99], ["S", 1.83, -1.07, 1.99], ["S", -1.84, -1.07, 1.99], ["Hf", 1.82, 3.14, 0.67], ["Hf", -1.84, 3.14, 0.68], ["Hf", -3.64, -0.01, 0.66], ["Hf", 3.65, -0.01, 0.66], ["Hf", -1.82, -3.16, 0.66], ["Hf", 1.81, -3.18, 0.67], ["S", -0.01, 4.18, -0.8], ["S", 3.62, -2.11, -0.81], ["S", -3.64, -2.11, -0.81], ["S", 1.78, -1.05, -3.83]]}}}, "notes": {"on all the methods": ["Charges from +3 to −1 were calculated, in a supercell of 54 atoms whose images lie 10.9 Å apart. There, at one mean-value k-point, away from Γ, VASP relaxed 84 defect structures with PBEsol, and then, with r²SCAN+rVV10, the best at each charge that the defect held. A relaxation stops, often at its first step in the second functional, once it is predicted to gain under 4 meV more in the first or 8 meV in the second (16 after its first step), and that gain is counted. One that runs out of steps may have up to 50 meV left. The size correction (after Kumagai and Oba) uses a static permittivity of 5 to 36 by axis. Of the structures in PBEsol, 52 began from random distortions, at charges of +3, +2, +1, 0 and −1, and 27 of these came to no usable end. Where PBEsol left other forms near the best there, the lowest few were relaxed in r²SCAN+rVV10 too. Last, nine in PBEsol began from the best structure of a nearby charge, which led to a lower state at a charge of +3. That stage, with its finds carried to nearby charges, lowered the first supercell's own state by 0.11 eV at +3. Since the first supercell's size can decide between close structures, two more of them, at charges of +3 and +2, were relaxed in r²SCAN+rVV10 in a larger one too. No clearly lower state came of that.", "At a charge of +3 it has moved so far that it is really an interstitial beside a vacancy.", "This La has no valence electron left to give once the defect's charge is −1, so at +3 the further holes are on the host's atoms.", "At a charge of +3 the larger supercell changed the energy by far more than is usual, so the two cells may have relaxed to different structures, and the energies and levels there are less sure.", "Only the nearest neighbours are listed, so longer bonds may be left out.", "Every value leaves out spin–orbit coupling, which in r²SCAN+rVV10 hardly changes the host's gap.", "The host was relaxed with its symmetry kept. On a coarser k-mesh that both codes took, VASP's gap with the supercell's PAW files differs from our DFT code's in HSE06 by −0.019 eV (−1.0%), and in DD-RSH-CAM by −0.070 eV (−3.4%). The conduction-band bottom is set by our DFT code's gap, so depths below it from VASP's cells would change by as much against VASP's own.", "DD-RSH-CAM's share of exact exchange comes from the electronic permittivity in r²SCAN, and wasn't made self-consistent. Fitted to the screening in the random-phase approximation on r²SCAN's bands, its inverse range is 1.31 Å⁻¹.", "The search can still miss a lower structure. In 91 settled defects of a random sample, twelve further random starting structures at each charge that they held lowered the least energy at some Fermi level by over 0.1 eV in 11, in r²SCAN's first supercell. The median of those falls was 0.4 eV (17% of the gap), and the largest 1.9 eV. Counting unstable charges too, 27 of 424 states fell by over 0.1 eV. This record's values include no such further random structures.", "At a charge of +3, the search's last stage replaced its earlier state, for a gain of under 0.5 eV. That earlier state could still be the lower in a larger supercell or a hybrid.", "To scale any error here, 0.1 eV is 5.4% of this crystal's gap in HSE06. The tests and other runs of ours that the methods' notes cite mostly used earlier builds of the programs."], "on r²SCAN+rVV10": ["Aligned by the mean electrostatic potential, HSE06's valence-band top lies 0.30 eV below r²SCAN+rVV10's, and its conduction-band bottom 0.20 eV above r²SCAN+rVV10's, whose gap is 1.35 eV with the supercell's settings. Unless it is said below, a deep level stays put while those edges move, so its depth changes by that edge's shift.", "With r²SCAN+rVV10, VASP also relaxed the states that are stable or nearly so in a larger supercell, of 108 atoms whose images lie 13.9 Å apart, and corrected them likewise. That changed their energies by +0.96 eV at +3, +0.58 eV at +2, +0.28 eV at +1 and −0.33 eV at −1. In that cell they and the perfect crystal were last relaxed with four k-points in place of one, which by itself changed their energies by up to 0.01 eV. The results include those changes, while the structures are the first cell's. Any other charge takes the change of the nearest one that was repeated. Counting from the valence-band top, the first cell alone gave (+3/−1) unsettled at 0.50 eV. A still larger cell might move the formation energy by up to as much again, either way.", "The level (+3/−1) is where those two charges cross, but the charge 0 may be stable between them, since the search for a trapped hole found, as its lowest, one that has at most a quarter of its orbital on any one atom, and whose depth this method can't give. Such a carrier can still be a small polaron that one atom shares with its neighbours. By r²SCAN or r²SCAN+rVV10, with the self-interaction taken out, most that we examined had over two thirds of their orbital on seven atoms. The charge of +3 may not be stable at all, since the state at a charge of 0 may lie lower.", "At a charge of −1, it has 6 S at 2.70 to 2.91 Å, where Hf had 6 S at 2.54 Å, and lies 0.6 Å off the site. At a charge of +3, it has 7 S at 2.70 to 3.08 Å, where Hf had 6 S at 2.54 Å (of which 2 S are now 4.40 to 4.50 Å away), and lies 2.6 Å off the site, and one S atom has moved 2.0 Å towards the defect's site, and two S have formed a bond of 2.09 Å.", "At a charge of +1 it or the atoms near it can rearrange, but the best such structure that was found misses being stable by 0.40 eV where it comes nearest: it has 7 S at 2.66 to 3.11 Å, where Hf had 6 S at 2.54 Å (of which 2 S are now 3.73 to 4.54 Å away), and lies 2.2 Å off the site, and one S atom has moved 1.4 Å towards the defect's site, and two S have formed a bond of 2.14 Å.", "Where La has a partly filled d or f shell, its levels are less sure, since r²SCAN misplaces such a shell.", "These further numbers aren't settled. A state at a charge of 0 isn't counted, since a carrier might trap itself more deeply. If it is counted, then by r²SCAN+rVV10's own states, at +3, +2, +1, 0 and −1, (0/−1) lies 0.21 eV inside the valence band, and (+3/−1) lies 0.18 eV above the valence-band top. A carrier in a wide orbital is counted from its band edge there, and moves with it from r²SCAN to HSE06. The energy of a hole in a wide orbital depends on the cell. At its one k-point, the perfect crystal's highest filled level lies 0.20 eV below the valence-band top. At a charge of 0 the search for a trapped hole found one that is bound by 0.50 eV, but only 17% of it lies on its leading atom. The distortion that traps the hole costs 0.44 eV, so that its light would peak at 0.91 eV.", "The formation energies count from the elements at 0 K, and not from a real growth, since a compound that limits that is held out so that predictions can be checked on it. So they don't tell how readily the defect forms, and may be below zero."], "on HSE06": ["Our DFT code then relaxed the perfect cell and five of the defect's structures in HSE06, on the same lattice but without dispersion forces. The perfect cell's atoms moved by up to 0.01 Å, which gained 0.01 eV, and the defect's structures were given the same moves beforehand. The valence-band top and the gap of 1.86 eV are HSE06's by our DFT code for the crystal's own cell, whose atoms were relaxed likewise, but on a k-mesh and with its symmetry kept. That widened the gap by 0.01 eV.", "At each structure's end our DFT code searched for a lower electronic state, with the net spin free. The atoms were held in that search, so it can miss a state that is lower only once they have moved. For the states that count it found none more than 0.03 eV lower.", "With r²SCAN+rVV10, VASP also relaxed the states that are stable or nearly so in a larger supercell, of 108 atoms whose images lie 13.9 Å apart, and corrected them likewise. That changed their energies by +0.96 eV at +3, +0.58 eV at +2, +0.28 eV at +1 and −0.33 eV at −1. In that cell they and the perfect crystal were last relaxed with four k-points in place of one, which by itself changed their energies by up to 0.01 eV. HSE06 wasn't run in that cell, and its energies at those charges are given the same changes. Any other charge takes the change of the nearest one that was repeated.", "As the Fermi level rises through the gap, the defect's charge seems to go from +3 to −1. (+3/−1) isn't settled: at a charge of 0, the search for a trapped hole found, as its lowest, one that has at most a quarter of its orbital on any one atom, and whose depth this method can't give. Such a carrier can still be a small polaron that one atom shares with its neighbours. By r²SCAN or r²SCAN+rVV10, with the self-interaction taken out, most that we examined had over two thirds of their orbital on seven atoms. Whatever that state's energy, the charges +1 and −1 cross 0.05 eV above the valence-band top and 1.81 eV below the conduction-band bottom, so the acceptor level is at least that deep. The charge of +3 may not be stable at all, since the state at a charge of 0 may lie lower.", "Counting from the valence-band top, the study from r²SCAN+rVV10's energies, in HSE06's gap of 1.85 eV on r²SCAN's structure, has (+3/−1) unsettled at 0.18 eV.", "At a charge of −1, it has 6 S at 2.70 to 2.90 Å, where Hf had 6 S at 2.55 Å, and lies 0.6 Å off the site. At a charge of +3, it has 7 S at 2.70 to 3.07 Å, where Hf had 6 S at 2.55 Å (of which 2 S are now 4.40 to 4.49 Å away), and lies 2.6 Å off the site, and one S atom has moved 2.0 Å towards the defect's site, and two S have formed a bond of 2.08 Å.", "At a charge of +1 it can rearrange, but the best such structure that was found misses being stable by 0.39 eV where it comes nearest: it has 7 S at 2.65 to 3.09 Å, where Hf had 6 S at 2.55 Å (of which 2 S are now 3.77 to 4.55 Å away), and lies 2.2 Å off the site, and one S atom has moved 1.4 Å towards the defect's site, and two S have formed a bond of 2.13 Å.", "The defect's own relaxation in HSE06 gained 0.03 eV at +3, 0.14 eV at +2, 0.03 eV at +1 and 0.03 eV at −1.", "Where La has a partly filled d or f shell, its levels are less sure, since its starting structures and spins come from semilocal functionals, and a hybrid too can misplace such a shell.", "These further numbers aren't settled. A state at a charge of 0 isn't counted, since a carrier is held only weakly or loosely, and a distortion that wasn't calculated might trap it. If it is counted, then by HSE06's own states, at +3, +2, +1, 0 and −1, (0/−1) lies 0.04 eV inside the valence band, (+3/−1) lies 0.25 eV above the valence-band top and the uncounted state at a charge of 0 misses being stable by 0.29 eV. The energy of a hole in a wide orbital depends on the cell. At its one k-point, the perfect crystal's highest filled level lies 0.20 eV below the valence-band top, and the hole gains up to 0.11 eV by exchange with itself."], "on DD-RSH-CAM": ["Our DFT code then relaxed the perfect cell and five of the defect's structures in DD-RSH-CAM, on the same lattice but without dispersion forces. The perfect cell's atoms moved by up to 0.01 Å, which gained 0.02 eV, and the defect's structures were given the same moves beforehand. The valence-band top and the gap of 2.07 eV are DD-RSH-CAM's by our DFT code for the crystal's own cell, whose atoms were relaxed likewise, but on a k-mesh and with its symmetry kept. That hardly changed the gap. DD-RSH-CAM's share of exact exchange falls from 100% at short range to 13% at long range, which is the inverse of the crystal's electronic permittivity, and is half way between at 0.4 Å. Where a band edge is made of d levels whose shell isn't full, DD-RSH-CAM's gap can be far too wide: by 1 to 3 eV in the monoxides from MnO to NiO (Liu et al., 2020, J. Phys.: Condens. Matter 32, 015502). In our tests it is 0.7 eV too wide in TiO₂, whose shell is empty, and in LiCoO₂, whose cobalt has no moment, it is 6.5 eV where HSE06 gives 4.2.", "At each structure's end our DFT code searched for a lower electronic state, with the net spin free. The atoms were held in that search, so it can miss a state that is lower only once they have moved. For the states that count it found none more than 0.03 eV lower.", "With r²SCAN+rVV10, VASP also relaxed the states that are stable or nearly so in a larger supercell, of 108 atoms whose images lie 13.9 Å apart, and corrected them likewise. That changed their energies by +0.96 eV at +3, +0.58 eV at +2, +0.28 eV at +1 and −0.33 eV at −1. In that cell they and the perfect crystal were last relaxed with four k-points in place of one, which by itself changed their energies by up to 0.01 eV. DD-RSH-CAM wasn't run in that cell, and its energies at those charges are given the same changes. Any other charge takes the change of the nearest one that was repeated.", "As the Fermi level rises through the gap, the defect's charge seems to go from +3 to −1. (+3/−1) isn't settled: at a charge of 0, the search for a trapped hole found, as its lowest, one that has at most a quarter of its orbital on any one atom, and whose depth this method can't give. Such a carrier can still be a small polaron that one atom shares with its neighbours. By r²SCAN or r²SCAN+rVV10, with the self-interaction taken out, most that we examined had over two thirds of their orbital on seven atoms. Whatever that state's energy, the charges +1 and −1 cross 0.20 eV above the valence-band top and 1.87 eV below the conduction-band bottom, so the acceptor level is at least that deep. The charge of +3 may not be stable at all, since the state at a charge of 0 may lie lower.", "Counting from the valence-band top, the study from r²SCAN+rVV10's energies, in HSE06's gap of 1.9 eV, has (+3/−1) unsettled at 0.18 eV.", "At a charge of −1, it has 6 S at 2.69 to 2.89 Å, where Hf had 6 S at 2.55 Å, and lies 0.6 Å off the site. At a charge of +3, it has 7 S at 2.70 to 3.06 Å, where Hf had 6 S at 2.55 Å (of which 2 S are now 4.39 to 4.48 Å away), and lies 2.6 Å off the site, and one S atom has moved 2.0 Å towards the defect's site, and two S have formed a bond of 2.07 Å.", "At a charge of +1 it can rearrange, but the best such structure that was found misses being stable by 0.37 eV where it comes nearest: it has 7 S at 2.66 to 3.09 Å, where Hf had 6 S at 2.55 Å (of which 2 S are now 3.77 to 4.55 Å away), and lies 2.2 Å off the site, and one S atom has moved 1.4 Å towards the defect's site, and two S have formed a bond of 2.12 Å.", "The defect's own relaxation in DD-RSH-CAM gained 0.03 eV at +3, 0.13 eV at +2, 0.03 eV at +1 and 0.02 eV at −1.", "Where La has a partly filled d or f shell, its levels are less sure, since its starting structures and spins come from semilocal functionals, and a hybrid too can misplace such a shell.", "These further numbers aren't settled. A state at a charge of 0 isn't counted, since a carrier is held only weakly or loosely, and a distortion that wasn't calculated might trap it. If it is counted, then by DD-RSH-CAM's own states, at +3, +2, +1, 0 and −1, the metastable (0/−1) lies 0.10 eV above the valence-band top, (+3/−1) lies 0.39 eV above the valence-band top and the uncounted state at a charge of 0 misses being stable by 0.29 eV. The energy of a hole in a wide orbital depends on the cell. At its one k-point, the perfect crystal's highest filled level lies 0.21 eV below the valence-band top, and the hole gains up to 0.23 eV by exchange with itself."]}, "run_times": ["HSE06 single point, with a search for lower states, in our DFT code (54 atoms): 207 s on 8 vCPUs (AMD EPYC).", "HSE06 relaxation, with a search for lower states, in our DFT code, 6 runs (54 atoms): 173 to 706 s each on 8 vCPUs (AMD EPYC, Intel Xeon).", "HSE06 band edges of the host in our DFT code (3 atoms): 7 s on 16 vCPUs (AMD EPYC).", "HSE06 relaxation of the host's own cell in our DFT code (3 atoms): 13 s on 8 vCPUs (Intel Xeon).", "HSE06 band edges of the host in our DFT code (3 atoms): 11 s on 8 vCPUs (AMD EPYC).", "DD-RSH-CAM single point, with a search for lower states, in our DFT code (54 atoms): 289 s on 8 vCPUs (AMD EPYC).", "DD-RSH-CAM relaxation, with a search for lower states, in our DFT code, 6 runs (54 atoms): 166 to 1,328 s each on 8 vCPUs (AMD EPYC, Intel Xeon).", "DD-RSH-CAM band edges of the host in our DFT code (3 atoms): 7 s on 16 vCPUs (AMD EPYC).", "DD-RSH-CAM relaxation of the host's own cell in our DFT code (3 atoms): 11 s on 8 vCPUs (AMD EPYC).", "DD-RSH-CAM band edges of the host in our DFT code (3 atoms): 16 s on 8 vCPUs (Intel Xeon).", "HSE06 single point of a reference in our DFT code, 2 runs (2 to 4 atoms): 21 to 62 s each on 8 vCPUs (AMD EPYC).", "r²SCAN+rVV10 single point, with a search for lower states, in our DFT code, 3 runs (54 atoms): 44 to 132 s each on 8 vCPUs (AMD EPYC, Intel Xeon).", "r²SCAN+rVV10 single point of a reference in our DFT code, 2 runs (2 to 4 atoms): 11 to 22 s each on 8 vCPUs (Intel Xeon)."]}